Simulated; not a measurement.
{"property": "capture of carriers at a defect's level", "host": "β-Ga₂O₃", "formula": "Ga2O3", "space_group": "C2/m", "defect": "Hf on a site of Ga next to an interstitial O", "symbol": "Hf_Ga–O_i", "level": "(+2/+1)", "lies_on": "site 2 of Ga's 2 kinds (6 O at a mean 2.00 Å in the crystal)", "method": "Every value is calculated by DFT, and not measured, in our plane-wave PAW DFT code. Each is under its method's name: the screened hybrid HSE06; DD-r²SCAN, which is r²SCAN with a share of 1/ε∞ = 0.265 of unscreened exact exchange; the middle-range hybrid HISS; or plain r²SCAN, whose gap is too narrow. The cell has 170 sites, on r²SCAN's lattice, with one mean-value k-point and smooth cutoffs centred on 510 eV (HSE06 and HISS) and 540 eV (DD-r²SCAN and r²SCAN). Each charge's start came from a search of many sites, shapes and spins in r²SCAN and HSE06, on an earlier build. HSE06 relaxed those starts. To find two states that a downhill path joins, one charge's structure is then given the other charge and relaxed. Each method relaxed both states at those spins, and followed each along the line through the minima, with closed shells kept unpolarised. Lower electronic states were searched for at both minima's structures, and not at the other points. The points take a looser SCF tolerance than the default, which moved a test's energy by under 0.2 meV. Where the carrier leaves its orbital on the defect, the difference of the two curves is extended as a straight line. Levels have Kumagai and Oba's correction (Phys. Rev. B 89, 195205), and count from that method's own band edges. The ions beyond the cell are added, as a second vibration that a point charge displaces, to the relaxation energies, Huang–Rhys factors, light, barriers and cross-sections. Cross-sections follow Alkauskas, Yan and Van de Walle (Phys. Rev. B 90, 075202), on each method's anharmonic curves. All take HSE06's electron–phonon coupling with the bands within 26 meV of the edge, uncorrected for the cell's charge, and a point charge's Sommerfeld factor at HSE06's harmonic mean mass. That analysis is by our own code. There is no spin–orbit coupling, dispersion term, vibrational entropy or narrowing of the gap by vibrations.", "lab_check": {"result": "This kind missed most of the marks that were set before it was compared with measurements. Only its levels passed. The figures are HSE06's, mostly for Si, Ge and GaN, and no gate oxide or silicon nitride was checked.", "levels": "Passed in HSE06 and DD-r²SCAN, and missed in the other two. 55 of 57 were found, and missed by 0.13 eV on average (10% of the gap), and by up to 0.67. DD-r²SCAN's missed by 0.13, HISS's by 0.18 and r²SCAN's by 0.28. Differences within a host missed by 0.14 eV, which is 90% of their mean size, though those over 0.2 eV had the right sign in 93% of pairs. The only three in oxides (Ga₂O₃ and ZnO) were all about 0.4 eV too shallow (34 to 71% of their depth). HSE06's gaps of GaN and AlN are 8% too narrow, and the other hybrids' 5 to 16% too wide. Oxides' gaps may be further off.", "relaxation_energies": "Missed. 20 were too large by 0.17 eV on average (53% of the measured mean), as an offset and not a factor, and the other hybrids' were larger still. In GaN about 0.07 eV of that comes from how the measured ones are defined. Changes within a host were good to 28%, and those over 0.1 eV had the right sign in 96% of pairs. Ten phonon energies were 37% too low, largely as they leave out the ions beyond the cell.", "light": "Missed. All 16 energies were too low, by 0.45 eV on average (17%; DD-r²SCAN's missed by 12% and HISS's by 11%) and by up to 1.3 in ZnO, though changes over 0.2 eV within a host all had the right sign. Ten widths in GaN were within 11% on average, but their order was unreliable.", "cross_sections": "Missed badly. 30 of 44 got a value. The 16 that release under three times their relaxation energy were off by a median factor of 10, and by up to 10⁵. The other 14 were off by a median factor of about 6,000, and by up to 10¹⁰ or more, nearly all too low, as were all 7 at attractive centres.", "barriers": "Missed. The cross-sections' own had a value for only 11, which missed by 0.02 eV on average, or as much as their size. Of the 16 classical barriers on the curves, 8 were under 0.1 eV, and the rest were 0.12 to 2.3 eV. So a high barrier or a small cross-section here doesn't show that the real capture is slow."}, "known_error": "A random sample, of 69 levels of 25 defects, was repeated in HSE06 in a cell about twice as large, at one k-point. In gaps over 2 eV the levels moved by 0.3% of the gap on average, the relaxation energies by 1.5% of their mean and the barriers by 5% of theirs. In narrower gaps those were 1.3%, 7% and 27%, the last mostly in a few cases. Cross-sections typically moved under twofold, but at worst by over 10⁵ (in Ge). By the later, fuller set of those repeats, about one in nine distances between the minima, and one in seven Huang–Rhys factors, moved by 10% or more. Searching 26 crossings in all coordinates changed their barriers by about 20% of their mean, and lowered 5 by over 0.1 eV. In a small cell, VASP's HSE06 repeated 172 sums of the two relaxation energies to 0.3% of their mean in the wider gaps, and to 0.5% in the narrower. In one more it ended in another electronic state, and was 55% higher. A barrier that rests on an extended curve is rough. Searching 61 defects again, with three times the random moves, found a lower state at 7 of their 183 stable charges (4%).", "definitions": "Q is the mass-weighted distance along the straight line from the higher charge's minimum (x = 0) to the lower's (x = 1). A charge's relaxation energy is its energy at the other's structure above its own minimum. Its phonon energy is from the cell's curvature along Q about that minimum, and its Huang–Rhys factor counts the phonons in its relaxation. A barrier on the curves is the least classical energy at which the two states meet, with the carrier at its band's edge. Tunnelling or a crossing off the line can make a real activation energy far lower, and a repulsive centre's field adds to it. Marcus's is (released − λ)²/4λ, for the mean relaxation energy λ, where the two are within twofold. A capture is inverted if it releases more than the final charge's relaxation energy. Light's energies are vertical ones, between the level and that band's edge. They're given where they lie in the gap and both charges keep the carrier on the defect, and don't show that it glows. A width is at half height, for a Gaussian. It takes one vibration along the line for all those in the cell, and so is narrower than they would give wherever soft and stiff ones both take part. A cross-section is for direct capture by many phonons alone, into one final structure, and is the coefficient over √(3kT/m), with the density-of-states mass. It leaves out capture through excited or hydrogen-like states, other vibrations, Auger capture and light, so a real one can be far larger. The carrier is taken to be in its band, though many oxides trap holes by themselves. A host's atom between the sites, with an empty site beside it, has sometimes just swung aside by about 1 Å, with its bonds whole. A small v is a vacancy.", "notes_with_values_in_HSE06_unless_they_name_another_method": ["In this host HSE06 traps a hole with no defect, about 0.24 eV from its band's edge. So a defect binds one only by as much as its level is deeper than that.", "Some of these results are doubtful; see the notes after them."], "band_gap_eV": {"HSE06": 4.21, "DD-r²SCAN": 5.54, "HISS": 5.39, "r²SCAN": 3.02}, "level_above_valence_band_eV": {"HSE06": 0.96, "DD-r²SCAN": 1.65, "HISS": 1.54, "r²SCAN": 0.16}, "distance_between_the_minima_u½Å": {"HSE06": 3.64, "DD-r²SCAN": 3.68, "HISS": 3.71, "r²SCAN": 3.3}, "longest_move_of_an_atom_Å": {"HSE06": 0.26, "DD-r²SCAN": 0.27, "HISS": 0.27, "r²SCAN": 0.25}, "part_of_each_relaxation_energy_from_ions_beyond_the_cell_eV": 0.3, "states": [{"charge": 2, "net_spin_μB": 1, "structure_in_HSE06": "One O lies between the sites, with 1 O at 1.31 Å and 1 Hf at 2.36 Å. One Hf lies on a 6-fold site of Ga, with 7 O at 2.03 to 2.36 Å. Those two atoms are 2.36 Å apart.", "relaxation_is_a_rough_one_from_an_extended_curve_in": "r²SCAN", "relaxation_energy_eV": {"HSE06": 1.38, "DD-r²SCAN": 1.57, "HISS": 1.66, "r²SCAN": 1.13}, "phonon_energy_meV": {"HSE06": 28, "DD-r²SCAN": 29, "HISS": 30, "r²SCAN": 26}, "Huang_Rhys_factor": {"HSE06": 43.0, "DD-r²SCAN": 47.0, "HISS": 50.0, "r²SCAN": 36.0}}, {"charge": 1, "net_spin_μB": 0, "structure_in_HSE06": "One O lies between the sites, with 1 O at 1.43 Å, 2 Ga at 2.20 Å and 1 Hf at 2.34 Å. One Hf lies on a 6-fold site of Ga, with 7 O at 2.02 to 2.34 Å. Those two atoms are 2.34 Å apart.", "relaxation_energy_eV": {"HSE06": 1.7, "DD-r²SCAN": 1.81, "HISS": 1.86, "r²SCAN": 1.43}, "phonon_energy_meV": {"HSE06": 31, "DD-r²SCAN": 32, "HISS": 32, "r²SCAN": 31}, "Huang_Rhys_factor": {"HSE06": 48.0, "DD-r²SCAN": 51.0, "HISS": 52.0, "r²SCAN": 40.0}}], "electron_capture": {"reaction": "Hf_Ga–O_i(+2) + e⁻ → Hf_Ga–O_i(+1)", "centre": "attractive", "energy_released_eV": {"HSE06": 3.24, "DD-r²SCAN": 3.89, "HISS": 3.85, "r²SCAN": 2.87}, "Marcus's_barrier_eV": {"HSE06": 0.47, "DD-r²SCAN": 0.72, "HISS": 0.62, "r²SCAN": 0.49}, "emitted_light_eV": {"HSE06": 1.54, "DD-r²SCAN": 2.08, "HISS": 1.99, "r²SCAN": 1.43}, "its_width_at_0_K_eV": {"HSE06": 0.6, "DD-r²SCAN": 0.61, "HISS": 0.62, "r²SCAN": 0.57}, "absorbed_light_that_frees_the_carrier_eV": {"DD-r²SCAN": 5.46}, "doubts_on_the_cross_section": "The coupling along the line is very weak, as it is where symmetry forbids it, so other vibrations, or a band just past the edge, may carry the capture. An attractive centre often captures much faster through its hydrogen-like states.", "direct_multiphonon_cross_section_at_300_K_cm²": {"HSE06": 1e-22, "DD-r²SCAN": "under 1e-24", "HISS": "under 1e-24", "r²SCAN": 1.7e-22}, "in_HSE06": {"coupling_eV_per_u½Å": 0.0001, "coupling_taken_at": "Hf_Ga–O_i(+1)", "Sommerfeld_factor_at_300_K": 15.0, "coefficient_at_300_K_cm³_per_s": 2.3e-15, "cross_section_cm²": {"150 K": 1.2e-23, "450 K": 6e-22}, "its_activation_energy_near_300_K_eV": 0.11}}, "hole_capture": {"reaction": "Hf_Ga–O_i(+1) + h⁺ → Hf_Ga–O_i(+2)", "centre": "repulsive", "energy_released_eV": {"HSE06": 0.96, "DD-r²SCAN": 1.65, "HISS": 1.54, "r²SCAN": 0.16}, "barrier_rests_on_an_extended_curve_in": "DD-r²SCAN and r²SCAN", "barrier_on_the_curves_eV": {"HSE06": 0.05, "DD-r²SCAN": 0.0, "HISS": 0.0}, "Marcus's_barrier_eV": {"HSE06": 0.05, "DD-r²SCAN": 0.0, "HISS": 0.01, "r²SCAN": 0.25}, "emitted_light_eV": {"DD-r²SCAN": 0.08}, "absorbed_light_that_frees_the_carrier_eV": {"HSE06": 2.66, "DD-r²SCAN": 3.46, "HISS": 3.4, "r²SCAN": 1.59}, "doubts_on_the_cross_section": "A point charge overstates the repulsion of so heavy or weakly screened a carrier.", "direct_multiphonon_cross_section_at_300_K_cm²": {"HSE06": 2.8e-21, "DD-r²SCAN": 1.4e-20, "HISS": 1.2e-20, "r²SCAN": 1.4e-24}, "its_range_among_the_hybrids_in_decades": 0.7, "in_HSE06": {"coupling_eV_per_u½Å": 0.0043, "coupling_taken_at": "Hf_Ga–O_i(+2)", "Sommerfeld_factor_at_300_K": 1.4e-05, "coefficient_at_300_K_cm³_per_s": 1.7e-14, "cross_section_cm²": {"150 K": 6.8e-23, "450 K": 1.7e-20}, "its_activation_energy_near_300_K_eV": 0.12}}, "agreement_between_methods": {"the_level_lies": {"in the gap's lower half": "HSE06, DD-r²SCAN, HISS and r²SCAN"}, "the_lower_barrier_on_the_curves_is": {"the hole's": "HSE06, DD-r²SCAN, HISS and r²SCAN"}, "the_electron's_capture_is": {"inverted": "HSE06, DD-r²SCAN, HISS and r²SCAN"}, "the_hole's_capture_is": {"not inverted": "HSE06, HISS and r²SCAN", "inverted": "DD-r²SCAN"}, "range_of_λ_among_the_hybrids_as_percent_of_its_mean": 13}, "atoms_in_HSE06": {"orbital_that_takes_the_carrier": "By Löwdin's projections at x = 0.5 and one k-point, which can make like atoms differ, it has 52% on O1 (mostly p), 19% on O2 (mostly p), 8% on O3 (mostly p) and 8% on O4 (mostly p), and 1% on the half of the atoms that is furthest from the defect.", "bonds_and_near_distances_that_change_most_Å_from_+2_to_+1": ["Ga2–O1 2.511 → 2.198", "O1–Ga1 2.506 → 2.195", "Ga5–O2 2.337 → 2.151", "O2–Ga4 2.332 → 2.155", "O1–O2 1.309 → 1.425", "Ga6–O9 2.093 → 2.018"], "columns": "atom | place at x = 0, in Å from the defect's middle | move to x = 1, in Å | moments at x = 0 and 1, in μB | Bader charges likewise", "nearest_atoms": ["Hf1 | -0.72 0.00 0.93 | 0.02 0.00 -0.06 | 0.00 0.00 | 2.79 2.77", "O1 | 0.72 0.00 -0.93 | -0.19 0.00 -0.18 | 0.56 0.00 | -0.33 -0.71", "O2 | 2.03 0.00 -1.07 | -0.07 -0.01 -0.19 | 0.26 0.00 | -0.54 -0.75", "O3 | -0.59 1.72 -0.15 | -0.06 0.06 0.07 | 0.06 0.00 | -1.31 -1.34", "O4 | -0.59 -1.72 -0.15 | -0.06 -0.06 0.07 | 0.06 0.00 | -1.31 -1.34", "O5 | -2.75 -0.01 0.71 | -0.01 0.00 0.02 | 0.00 0.00 | -1.35 -1.35", "O6 | 1.19 0.00 1.79 | 0.00 -0.01 -0.06 | 0.00 0.00 | -1.36 -1.37", "O7 | -0.93 1.52 2.49 | 0.01 0.00 0.02 | 0.00 0.00 | -1.37 -1.37", "O8 | -0.93 -1.52 2.49 | 0.01 0.00 0.01 | 0.00 0.00 | -1.37 -1.37", "Ga1 | -0.92 1.57 -1.98 | 0.10 -0.04 0.06 | 0.00 0.00 | 2.00 2.01", "Ga2 | -0.92 -1.58 -1.98 | 0.10 0.05 0.06 | 0.00 0.00 | 2.00 2.01", "Ga3 | 2.73 0.00 0.82 | -0.10 -0.01 -0.24 | 0.00 0.00 | 1.98 1.98", "O9 | 0.49 1.52 -3.19 | 0.00 0.03 -0.06 | 0.00 0.00 | -1.33 -1.34", "Ga4 | 2.41 1.65 -2.67 | -0.03 -0.04 0.05 | 0.01 0.00 | 2.04 2.04", "Ga5 | 2.41 -1.66 -2.67 | -0.04 0.04 0.05 | 0.01 0.00 | 2.04 2.04", "Ga6 | 0.61 3.04 -4.63 | 0.01 -0.01 0.01 | 0.00 0.00 | 2.05 2.05"]}, "curves_in_HSE06": {"columns": "x | Q in u½Å | the cell's energy in eV above its own minimum, of Hf_Ga–O_i(+2) | of Hf_Ga–O_i(+1). Brackets mark a point that the curve leaves out, as one charge's electrons are changing their state there or before it, and a dash one that wasn't obtained.", "points": ["-1.40 | -5.11 | 2.613 | (6.907)", "-1.04 | -3.79 | 1.409 | (5.315)", "-0.69 | -2.51 | 0.607 | 3.798", "-0.34 | -1.24 | 0.146 | 2.452", "0.00 | 0.00 | 0.000 | 1.402", "0.25 | 0.91 | 0.076 | 0.808", "0.50 | 1.82 | 0.297 | 0.369", "0.75 | 2.73 | 0.647 | 0.095", "1.00 | 3.64 | 1.085 | 0.000", "1.31 | 4.75 | (1.470) | 0.152", "1.60 | 5.83 | – | 0.615", "1.90 | 6.90 | – | 1.415", "2.20 | 7.99 | – | 2.614"]}, "host_crystal": {"primitive_cell_Å": ["0.0000 3.0398 0.0000", "-1.3888 0.0000 5.6410", "6.1283 -1.5199 0.0022"], "supercell_matrix": [[-2, -2, -1], [-4, 1, 0], [1, -1, -2]], "nearest_image_Å": 12.6, "means_over_directions_in_r²SCAN": {"optical_permittivity": 3.78, "static_permittivity": 11.0, "mean_longitudinal_optical_phonon_meV": 80}, "masses_of_one_band_and_valley_in_HSE06": {"electron": {"density_of_states": 0.27, "harmonic_mean": 0.27}, "hole": {"density_of_states": 3.7, "harmonic_mean": 3.6}}}, "notes_on_the_results": {"notes_with_values_in_HSE06_unless_they_name_another_method": ["This Hf_Ga–O_i(+1) lies 0.06 eV above the lowest that was found at that charge, and so is metastable. The level between the two charges' lowest states is at 0.90 eV from the valence band's edge.", "In the search for starts this pair at +2 lay above its separated parts at every Fermi level, so there it isn't bound, and would last only while they can't move."]}, "run_times": ["HSE06 relaxation and search for lower electronic states in our DFT code, 4 runs (171 atoms): 23 to 49 s each on one H100.", "HSE06 in our DFT code: both charges' relaxations, the points of both curves, and the searches for lower electronic states (171 atoms): 223 s on one H100.", "HSE06 relaxation of the perfect supercell, and band edges in the primitive cell, in our DFT code (170 atoms): 19 s on one H200.", "HSE06 electron–phonon couplings with the band edges in our DFT code (171 atoms): 204 s on one H100.", "DD-r²SCAN in our DFT code: both charges' relaxations, the points of both curves, and the searches for lower electronic states (171 atoms): 294 s on one H100.", "DD-r²SCAN relaxation of the perfect supercell, and band edges in the primitive cell, in our DFT code (170 atoms): 17 s on one H200.", "HISS in our DFT code: both charges' relaxations, the points of both curves, and the searches for lower electronic states (171 atoms): 251 s on one H100.", "HISS relaxation of the perfect supercell, and band edges in the primitive cell, in our DFT code (170 atoms): 51 s on one H200.", "r²SCAN in our DFT code: both charges' relaxations, the points of both curves, and the searches for lower electronic states (171 atoms): 1,057 s on 32 vCPUs (AMD EPYC 9755).", "r²SCAN relaxation of the perfect supercell, and band edges in the primitive cell, in our DFT code (170 atoms): 20 s on 32 vCPUs (AMD EPYC)."]}